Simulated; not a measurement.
{"reaction": "GeH3(SiMe3) → GeH3 + SiMe3", "what": "Loss of SiMe3 from (trimethylsilyl)germane as a radical, in the gas", "ligands": {"SiMe3": "trimethylsilyl"}, "about": "Each species is calculated as one uncharged molecule in vacuum, in its lowest form found, whatever its form in a real solid, liquid or vapour. Molecules are chosen to fill series, and some have never been made.", "series": ["Loss of SiMe3 from MH3(SiMe3) as a radical, in the gas", "Loss of X from GeH3X as a radical, in the gas", "Loss of SiMe3 from Ge(SiMe3)Z3 as a radical, in the gas"], "method": {"program": "The DFT code, in Gaussian basis sets, with all electrons and scalar relativity (X2C).", "structures": "Shapes, conformers and spins were searched with the learned potential OrbMol-v2. The lowest few of each spin were then relaxed in PBE0-D3(BJ), which also gave the harmonic vibrations. That used x2c-TZVPPall on C and H, and the energies' basis on other atoms.", "energies": "Single points on those structures, each with a search for lower electronic states, in x2c-TZVPPall (quadruple zeta from K on) with added diffuse functions, and with no counterpoise correction. Open shells are unrestricted, and so is a singlet where that lowers it. Each species has the spin that is lowest in ωB97M-V, which is the main method. ωB97M(2) is a double hybrid.", "CCSD(T)": "On restricted Hartree–Fock orbitals, in x2c-TZVPPall, plus MP2's change on going to x2c-QZVPPall with added diffuse functions. Hf to Hg instead have cc-pwCVTZ-PP and cc-pwCVQZ-PP, with core potentials. The valence is correlated, with any shells just under it, and the rest is frozen. It isn't extrapolated to a complete basis.", "thermal_terms": "An ideal gas at 1 bar, of rigid rotors with PBE0-D3(BJ)'s unscaled harmonic vibrations. The entropy of modes under about 100 cm⁻¹ is damped by Grimme's formula. Only one conformer counts, so entropies and free energies of floppy molecules are rough. All the methods share these terms, and the spin–orbit shift.", "charges_and_bond_orders": "Intrinsic charges and spin populations come from the DFT code's own form of intrinsic atomic orbitals, and bond orders are Wiberg–Mayer indices in similar orbitals.", "spin_orbit_coupling": "Only degenerate radicals' first-order lowering is counted, from their PBE0 orbitals, or for a free atom from the DFT code's built-in PBE atom."}, "check_against_measurements": "On 36 measured main-group bond enthalpies (nearly all to H, halogens or alkyls, and none of them to Ga or In), ωB97M-V is off by a mean of 10 kJ/mol (3.1%), and passes the marks that were set beforehand. Its changes between like molecules are 18% off, and 40 of the 40 clear ones have the right sign. The other methods' mean errors are PBE0-D3(BJ) 4.7% on 39, r²SCAN-D4 5.4% on 39, ωB97M(2) 3.3%, CCSD(T) 3.3% on 38. Cases that the two ωB97M functionals were probably fitted to don't count for those.", "check_of_the_search": "Of 139 random reactions that were searched again, with 2.5 times the effort and other random starts, 0 of 263 species and 2 of 32 saddles came out over 4 kJ/mol lower. The largest fall in a barrier was 41 kJ/mol (13%). The reaction enthalpies moved by a mean of 0.1 kJ/mol (0.04%). That leaves out 1 whose repeat hadn't ended.", "products_less_reactants": {"enthalpy_at_298_K_kJ_per_mol": {"ωB97M-V": 316.5, "PBE0-D3(BJ)": 306.7, "r²SCAN-D4": 295.9, "ωB97M(2)": 319.7, "CCSD(T)": 318.0}, "agreement": "The 5 values agree on its sign. They span 24 kJ/mol, or 8% of ωB97M-V's.", "its_parts_kJ_per_mol": {"ωB97M-V electronic energy": 326.1, "spin–orbit shift": 0.0, "PBE0-D3(BJ) zero-point energy": -11.8, "heating to 298 K": 2.2}, "PBE0-D3(BJ)_entropy_at_298_K_J_per_mol_K": 164, "ωB97M-V_Gibbs_energy_at_1_bar_kJ_per_mol": {"298 K": 268, "500 K": 234, "700 K": 201}, "D3(BJ)_dispersion's_part_of_PBE0's_value_kJ_per_mol": 10.0}, "the_broken_bond_in_PBE0-D3(BJ)": {"ligand": "SiMe3", "distances_Å": {"Ge–Si": 2.378}, "bond_order": 0.93, "relaxed_force_constant_N_per_m": 158, "ligand's_intrinsic_charge_e": 0.11, "ligand's_Bader_charge_e": 0.39, "electronic_energy_to_part_the_unrelaxed_fragments_kJ_per_mol": 319, "their_relaxation_afterwards_kJ_per_mol": {"the rest": -4, "the ligand": 0}}, "ceilings_on_the_rate": {"method": "A rough ceiling, as no path was searched: the equilibrium constant, times the rate at which the two products would rejoin if every collision of hard spheres 5 Å across did so, and at most kT/h. A barrier to rejoining, a change of spin or the need to line up makes the real rate lower, perhaps by powers of ten. It's the forward rate alone, in the high-pressure limit, so a small molecule at a reactor's pressure can be far slower, and a surface far faster. The rates aren't checked against measurements, and an error of 10 kJ/mol changes one 8-fold at 300 °C. The methods share their entropies, whose error can be tenfold too, and isn't in the spread.", "200 °C": {"log10_of_the_rate_per_s": {"ωB97M-V": -16.5, "PBE0-D3(BJ)": -15.4, "r²SCAN-D4": -14.2, "ωB97M(2)": -16.9, "CCSD(T)": -16.7}, "spread_across_methods_in_powers_of_ten": 2.6, "in_ωB97M-V": {"set_by": "the products' parting", "ΔH_kJ_per_mol": 315, "log10_of_the_prefactor_of_exp(−ΔH/RT)_per_s": 18.2}}, "300 °C": {"log10_of_the_rate_per_s": {"ωB97M-V": -10.5, "PBE0-D3(BJ)": -9.6, "r²SCAN-D4": -8.6, "ωB97M(2)": -10.7, "CCSD(T)": -10.6}, "spread_across_methods_in_powers_of_ten": 2.2, "in_ωB97M-V": {"set_by": "the products' parting", "ΔH_kJ_per_mol": 314, "log10_of_the_prefactor_of_exp(−ΔH/RT)_per_s": 18.1}}, "400 °C": {"log10_of_the_rate_per_s": {"ωB97M-V": -6.2, "PBE0-D3(BJ)": -5.4, "r²SCAN-D4": -4.6, "ωB97M(2)": -6.5, "CCSD(T)": -6.3}, "spread_across_methods_in_powers_of_ten": 1.8, "in_ωB97M-V": {"set_by": "the products' parting", "ΔH_kJ_per_mol": 312, "log10_of_the_prefactor_of_exp(−ΔH/RT)_per_s": 18.0}}}, "species": [{"species": "GeH3(SiMe3)", "name": "(trimethylsilyl)germane", "formula": "C3H12GeSi", "spin": "singlet", "starts_relaxed": {"by the learned potential": 16, "by DFT, until clearly higher": 2}, "in_PBE0-D3(BJ)": {"bonds_to_the_centre": [{"ligand": "H", "count": 3, "distances_Å": {"Ge–H": 1.534}, "bond_order": 0.97, "relaxed_force_constant_N_per_m": 259, "ligand's_intrinsic_charge_e": -0.08}, {"ligand": "SiMe3", "count": 1, "distances_Å": {"Ge–Si": 2.378}, "bond_order": 0.93, "relaxed_force_constant_N_per_m": 158, "ligand's_intrinsic_charge_e": 0.11}], "angles_degrees": {"H–Ge–H": [107], "H–Ge–Si": [112]}, "centre's_charge_e": {"intrinsic": 0.12, "Bader": 0.66}, "dipole_moment_D": 1.51, "highest_filled_level_eV": -7.45, "orbital_gap_eV": 7.11, "zero_point_energy_kJ_per_mol": 351.8, "entropy_at_298_K_J_per_mol_K": 403, "strongest_harmonic_infrared_bands_[cm⁻¹,km/mol]": [[793, 306], [858, 71], [895, 98], [1271, 65], [2117, 389]], "atoms_Å": "Ge 0.000 0.000 0.000; H -0.614 0.550 -1.294; H 1.389 0.635 0.138; H 0.217 -1.503 -0.214; C -3.044 -0.367 1.631; Si -1.372 0.442 1.891; C -1.578 2.297 2.074; C -0.548 -0.266 3.421; H -2.947 -1.448 1.514; H -3.697 -0.179 2.488; H -3.539 0.025 0.740; H -2.048 2.732 1.189; H -0.614 2.790 2.218; H -2.207 2.529 2.938; H -1.160 -0.076 4.306; H 0.433 0.186 3.586; H -0.411 -1.345 3.332"}}, {"species": "GeH3", "name": "germanium trihydride", "formula": "H3Ge", "spin": "doublet", "⟨S²⟩_in_ωB97M-V": 0.751, "starts_relaxed": {"by the learned potential": 16, "by DFT, until clearly higher": 3}, "in_PBE0-D3(BJ)": {"bonds_to_the_centre": [{"ligand": "H", "count": 3, "distances_Å": {"Ge–H": 1.531}, "bond_order": 0.98, "relaxed_force_constant_N_per_m": 261, "ligand's_intrinsic_charge_e": -0.07}], "angles_degrees": {"H–Ge–H": [111]}, "centre's_charge_e": {"intrinsic": 0.21, "Bader": 0.98}, "centre's_intrinsic_spin_population": 0.97, "dipole_moment_D": 0.02, "highest_filled_level_eV": -6.28, "orbital_gap_eV": 3.5, "zero_point_energy_kJ_per_mol": 52.6, "entropy_at_298_K_J_per_mol_K": 230, "strongest_harmonic_infrared_bands_[cm⁻¹,km/mol]": [[697, 41], [858, 100], [2096, 14], [2142, 283]], "atoms_Å": "Ge 0.000 0.000 0.000; H -1.111 -0.764 -0.724; H 1.319 -0.076 -0.774; H -0.406 1.453 0.260"}}, {"species": "SiMe3", "name": "trimethylsilyl radical", "formula": "C3H9Si", "smiles": "C[Si](C)C", "spin": "doublet", "⟨S²⟩_in_ωB97M-V": 0.751}], "run_times": ["search over shapes, conformers and spins, with the learned potential OrbMol-v2, 3 runs (4 to 17 atoms): 13 to 47 s each on 4 vCPUs (AMD EPYC, Intel Xeon).", "PBE0-D3(BJ) relaxations and vibrations, in the DFT code (17 atoms): 194 s on 8 vCPUs (AMD EPYC).", "single points in four functionals, with PBE0's charges and bond orders, in the DFT code (17 atoms): 72 s on 8 vCPUs (AMD EPYC).", "PBE0-D3(BJ) relaxations and vibrations, in the DFT code, 2 runs (4 to 13 atoms): 29 to 36 s each on 4 vCPUs (AMD EPYC).", "single points in four functionals, with PBE0's charges and bond orders, in the DFT code, 2 runs (4 to 13 atoms): 13 to 38 s each on 4 vCPUs (AMD EPYC).", "CCSD(T) in a triple-zeta basis, and MP2 in a quadruple-zeta one, in the DFT code, 2 runs (13 to 17 atoms): 49 to 113 s each on 16 vCPUs (AMD EPYC).", "CCSD(T) in a triple-zeta basis, and MP2 in a quadruple-zeta one, in the DFT code (4 atoms): 5 s on 4 vCPUs (AMD EPYC).", "PBE0-D3(BJ) single points of the two unrelaxed fragments, in the DFT code (4 atoms): 7 s on 4 vCPUs (Intel Xeon)."]}